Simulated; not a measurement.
{"formula": "Cs2InAmI6", "space_group": "Fm-3m", "property": "relaxed structure and formation energy", "method": {"name": "r²SCAN+rVV10", "program": "dft", "known_error": "On compounds of Pa to Cm in our tests, with or without rVV10, it missed over 50 measured formation enthalpies by 0.07 to 0.08 eV per atom and 147 volumes by 2.2% on average."}, "notes": ["DFT took every step of the relaxation. No distortion of lower symmetry was looked for, except any that an order of spins or orbitals brings, so the crystal may be unstable against one.", "The values with spin–orbit coupling rest on a further run, with no atom moved and the spins started along c. All the others leave it out. With Pa to Cm we haven't tested the coupling's effect on the formation energy against measurement, and it can differ much between functionals and between programs.", "The hull is built from a list of measured and predicted phases of these elements, in the same method. Most of those were relaxed by a learned potential and then loosely by DFT, which in a few left the potential's cell as it was.", "In our tests the cohesive energies of Th to Cm missed by up to 1 eV per atom.", "The density takes Am's mass number as 243.", "The states at the Fermi level are averaged over about 0.1 eV.", "Our list of phases has no other structure of this formula, so none was compared.", "Nearly all the compounds of Am from which the hull is built are copies of like elements' compounds, so a missing competing phase is likelier than usual.", "A partly filled 5f shell has several states in r²SCAN, and a calculation can end in one that is up to 0.1 eV per atom above the lowest, with another gap and another ranking of the magnetic orders. In our tests, r²SCAN's volumes for metals with moments on americium ran from 4 to 15% too large. In our tests against measurement, r²SCAN bound trivalent americium too weakly, by about 0.8 eV for each Am atom, and tetravalent by 0.4. So it can make americium divalent where it really isn't.", "The moments on americium are the spins alone, without the orbital moment. In trivalent americium, the usual kind, the orbital moment cancels the spin, so americium may really have no moment.", "Americium has no stable isotope, so this crystal is radioactive.", "DFT can miss strong correlation in the 5f bands of americium, so the real states at the Fermi level may be quite different.", "Without a U, r²SCAN+rVV10 can turn an insulating oxide or halide with moments into a metal.", "r²SCAN+rVV10 can give a metal moments that are too large, or that the real one lacks, and can choose the wrong order."], "caution": "Some of these results are doubtful; see the notes after them.", "structure": {"cell": {"a": 12.437}, "sites": [["Cs", "8c", 0.25, 0.25, 0.25], ["In", "4a", 0, 0, 0], ["Am", "4b", 0.5, 0.5, 0.5], ["I", "24e", 0.2507, 0, 0]], "relaxed_in": "r²SCAN+rVV10", "before_relaxation": {"source": "a guess, made by putting other elements into another crystal's structure, with its cell estimated from like compounds, by learned potentials and a fit to DFT's volumes", "space_group": "Fm-3m", "cell": {"a": 12.796}, "sites": [["Cs", "8c", 0.25, 0.25, 0.25], ["In", "4a", 0, 0, 0], ["Am", "4b", 0.5, 0.5, 0.5], ["I", "24e", 0.2596, 0, 0]]}}, "values": {"formation_energy_eV_per_atom": -1.354, "energy_above_hull_meV_per_atom": 56, "cohesive_energy_eV_per_atom": 2.91, "band_gap_eV": 0.0, "states_at_fermi_level_per_eV_per_atom": 0.42, "unenhanced_sommerfeld_coefficient_mJ_per_K2_per_mol_of_atoms": 0.99, "density_g_per_cm3": 4.78, "volume_Å3_per_atom": 48.1, "magnetic_order": "antiferromagnetic", "kind_of_order_is_decided_in_this_method": false, "net_moment_μB_per_formula_unit": 0.0, "formation_energy_with_spin_orbit_eV_per_atom": -1.339, "band_gap_with_spin_orbit_eV": 0.0, "states_at_fermi_level_with_spin_orbit_per_eV_per_atom": 0.54, "dimensions_of_bonding": 3, "is_polar": false, "nearest_neighbours_Å": {"Am–I": 3.1, "In–I": 3.12, "Cs–I": 4.4}, "neighbours": {"Cs": "12 I at 4.40 Å [CsI₁₂ cuboctahedron]", "In": "6 I at 3.12 Å [InI₆ octahedron]", "Am": "6 I at 3.10 Å [AmI₆ octahedron]", "I": "1 Am at 3.10 Å, 1 In at 3.12 Å and 4 Cs at 4.40 Å"}, "lowest_mixture_of_other_formulas": [{"formula": "CsInI3", "space_group": "P2_1/c", "share_of_atoms": 0.5, "formation_energy_eV_per_atom": -1.103, "structure_is_by_analogy": true}, {"formula": "CsAm2I5", "space_group": "P2_1/c", "share_of_atoms": 0.4, "formation_energy_eV_per_atom": -1.695, "structure_is_by_analogy": true}, {"formula": "CsI", "space_group": "Pm-3m", "share_of_atoms": 0.1, "formation_energy_eV_per_atom": -1.802, "structure_is_from": "the Materials Project"}], "energy_above_that_mixture_meV_per_atom": 56}, "notes_on_the_results": {"notes": ["Through its 6 I, In shares corners with 6 Am. Through its 6 I, Am shares corners with 6 In. That count leaves out Cs.", "The formation energy is relative to bcc Cs, fcc In, double hcp Am (antiferromagnetic in r²SCAN+rVV10, unlike the real metal) and solid I₂.", "The relaxed crystal is itself among the listed phases, one built by analogy with a form of Cs₂YInI₆.", "The magnetic order is undecided, since the orders that were compared may have ended in different structures or states.", "In its magnetic order, a distortion strains the crystal by up to 0.2%, which is averaged out in the structure that is given."]}, "run_times": {"relaxation_and_ground_state": ["r²SCAN+rVV10 single point, 6 runs (10 atoms, spin-polarised): from 50 s to 88 s (both of those: 4×4×4 k-mesh, light settings) on 4 vCPUs (Intel Xeon), summing to 7.3 min.", "r²SCAN+rVV10 single point, 6 runs (20 atoms, spin-polarised, light settings): from 34 s (32 k-points) to 86 s (36 k-points) on 16 vCPUs (Intel Xeon), summing to 5.1 min.", "r²SCAN+rVV10 relaxation, 3 runs (spin-polarised): from 50 s (10 atoms, 6×6×6 k-mesh, 2 steps) to 7.2 min (20 atoms, 108 k-points, 4 steps) on 16 vCPUs (Intel Xeon), summing to 11 min.", "r²SCAN+rVV10 single point with band energies (20 atoms, 108 k-points, bands at 45 k-points, spin-polarised): 4.2 min on 16 vCPUs (Intel Xeon).", "r²SCAN+rVV10 single point with density of states (20 atoms, 32 k-points, 256-point k-mesh for the density of states, spin-polarised): 1.9 min on 16 vCPUs (Intel Xeon).", "r²SCAN+rVV10+SOC single point with density of states (20 atoms, 32 k-points, 256-point k-mesh for the density of states): 24 min on 16 vCPUs (Intel Xeon).", "Together these used 13 vCPU-hours."]}}